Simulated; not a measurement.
{"formula": "GaP", "space_group": "F-43m", "property": "point defect", "of": {"defect": "P vacancy"}, "method": {"name": "DD-RSH-CAM supercell at one k-point, with the atoms relaxed from where r²SCAN left them after a search in PBEsol, and corrected for its size, with r²SCAN's changes of energy in a larger supercell of 128 atoms", "program": "VASP 6.6.1, with our DFT code for the band gap and the permittivities, and pydefect 0.10.1 for the correction", "known_error": "Seven anion vacancies' levels were 0.2 eV from measured ones on average; those tests had no larger supercell and no relaxation in the hybrid."}, "notes": ["VASP then relaxed the perfect cell and five of the defect's structures in DD-RSH-CAM, on the same lattice. The perfect cell's atoms hardly moved. The valence-band top is the perfect cell's highest level, moved by r²SCAN's step from its k-point to the true top, and the gap of 2.3 eV is DD-RSH-CAM's by our DFT code. DD-RSH-CAM's share of exact exchange falls from 100% at short range to 11% at long range, which is the inverse of the crystal's electronic permittivity, and is half way between at 0.4 Å.", "The remaining notes are on the crystal's structure and ground state.", "The gap in r²SCAN is typically 20 to 30% too narrow, by our tests."], "caution": "Some of these results are doubtful; see the notes after them.", "structure": {"cell": {"a": 5.452}, "sites": [["Ga", "4a", 0, 0, 0], ["P", "4c", 0.25, 0.25, 0.25]], "relaxed_in": "r²SCAN", "starting_structure": "a measured one from the Crystallography Open Database"}, "values": {"host_band_gap_eV": 2.32, "stable_charges": [1, 0, -1, -2, -3], "further_charges_may_be_stable": true, "transition_levels": [{"charges": "+1/0", "above_valence_band_eV": 1.35, "below_conduction_band_eV": 0.97}, {"charges": "0/-1", "above_valence_band_eV": 1.5, "below_conduction_band_eV": 0.82}, {"charges": "-1/-2", "above_valence_band_eV": 1.8, "below_conduction_band_eV": 0.53}, {"charges": "-2/-3", "above_valence_band_eV": 2.23, "below_conduction_band_eV": 0.09}], "capture_of_a_carrier": {"charge_before": 0, "captures": "hole", "zero_phonon_line_eV": 1.35, "relaxation_energy_eV": 0.36, "mean_phonon_energy_meV": 20, "huang_rhys_factor": 17.8, "classical_barrier_to_nonradiative_capture_eV": 0.67, "emission_peak_if_radiative_eV": 0.99, "emission_width_at_300_K_eV": 0.33}}, "ground_state": {"method": "r²SCAN", "program": "our DFT code", "energy_above_hull_meV_per_atom": 0, "magnetic_order": "none"}, "notes_on_the_results": {"notes": ["Charges from +3 to −3 were calculated, in a supercell of 54 atoms whose images lie 11.6 Å apart. There, at one mean-value k-point, away from Γ, VASP relaxed 18 defect structures with PBEsol, and then, with r²SCAN, the best at each charge that the defect held. A relaxation stops, often at its first step in the second functional, once it is predicted to gain under 4 meV more in the first or 8 meV in the second, and that gain is counted. One that runs out of steps may have up to 50 meV left. The size correction (after Kumagai and Oba) uses a static permittivity of 11.4.", "With r²SCAN, VASP also relaxed the states that are stable or nearly so in a larger supercell, of 128 atoms whose images lie 15.4 Å apart, and corrected them likewise. That changed their energies by +0.15 eV at +1, +0.20 eV at 0, +0.22 eV at −1, +0.12 eV at −2 and +0.15 eV at −3. DD-RSH-CAM wasn't run in that cell, and its energies at those charges are given the same changes. A still larger cell might move a level by up to as much again, either way.", "As the Fermi level rises through the gap, the defect's charge goes from +1 to 0, then −1, then −2, then −3. (+1/0) lies 1.35 eV above the valence-band top and 0.97 eV below the conduction-band bottom. (0/−1) lies 1.50 eV above the valence-band top and 0.82 eV below the conduction-band bottom. (−1/−2) lies 1.80 eV above the valence-band top and 0.53 eV below the conduction-band bottom. (−2/−3) lies 2.23 eV above the valence-band top and 0.09 eV below the conduction-band bottom.", "Counting from the valence-band top, the study from r²SCAN's energies, in HSE06's gap of 2.3 eV, has (+1/0) at 1.19 eV; (0/−1) at 1.36 eV; (−1/−2) at 1.70 eV; (−2/−3) at 2.08 eV. That puts (+1/0) 1.08 eV, (0/−1) 0.90 eV, (−1/−2) 0.57 eV and (−2/−3) 0.18 eV below HSE06's conduction-band bottom.", "At a charge of +1, its 4 nearest Ga (at first 2.36 Å away) move by up to 0.3 Å outwards and 0.2 Å inwards. At a charge of 0, with one unpaired electron and 59% of the atoms' spin on two Ga, its 4 nearest Ga (at first 2.36 Å away) move about 0.15 Å inwards. At a charge of −1, its 4 nearest Ga (at first 2.36 Å away) move by up to 0.3 Å outwards and 0.8 Å inwards. At a charge of −2, with one unpaired electron and 63% of the atoms' spin on three Ga, its 4 nearest Ga (at first 2.36 Å away) move about 0.4 Å inwards. At a charge of −3, its 4 nearest Ga (at first 2.36 Å away) move about 0.55 Å inwards.", "The defect's own relaxation in DD-RSH-CAM gained 0.01 eV at +1, 0.01 eV at 0, 0.01 eV at −1, 0.01 eV at −2 and 0.01 eV at −3.", "At a charge of 0 the defect can capture a hole from the valence-band top, which frees 1.35 eV. The atoms then move, by 6.1 amu^½ Å in mass-weighted distance, and give 0.36 eV to phonons, so the emission peaks at 0.99 eV. Of that relaxation, 0.04 eV is the correction for the cell's size, mostly for the ions' polarisation beyond it. The motion and its forces are only those within the cell. By the forces that set off that motion, the phonons' mean energy is 20 meV, and so the Huang–Rhys factor is 18. That makes the band 0.20 eV wide at half its height in the cold, and 0.33 eV at 300 K. The two states' parabolas cross 0.67 eV up, which is the classical barrier to capture without light. Any error in DD-RSH-CAM's gap passes into these energies. Stiff modes rule the phonons' mean energy, so the Huang–Rhys factor is a lower bound. This hybrid's light wasn't checked against measurement.", "That near the conduction-band bottom, and at so high a charge, (−2/−3) may not lie in the gap at all, given the error of the correction for the cell's size.", "The study in r²SCAN has these doubts, which the hybrid hasn't tested. With the Fermi level at the conduction-band bottom, Ga on P's site and a distant vacancy of Ga together cost 0.9 eV less, so there this vacancy may turn into such a pair.", "The charge 0 is stable by only 0.07 eV, which is within this method's error, so it may not be stable at all."]}, "run_times": {"this_property": ["Our DFT code, r²SCAN DFPT permittivity and Born charges with their ground state (2 atoms, 7×7×7 k-mesh, 12×12×12 k-mesh for the density and further k-points of its own for the field's response): 11 s on 4 vCPUs (Intel Xeon 6975P-C).", "Our DFT code, RPA@r²SCAN dielectric matrix at one q-point with its ground state (2 atoms, 2×2×2 k-mesh, 364 empty bands, 150 eV screening cutoff): 1 s on 4 vCPUs (AMD EPYC).", "Our DFT code, DD-RSH-CAM single point (2 atoms, 6×6×6 k-mesh): 6 s on 16 vCPUs (AMD EPYC).", "Our DFT code, DD-RSH-CAM's screened stand-in single point with band energies (2 atoms, 6×6×6 k-mesh, bands at 2 k-points): 9 s on 16 vCPUs (AMD EPYC).", "Our DFT code, r²SCAN single point (2 atoms, 6×6×6 k-mesh): 5 s on 4 vCPUs (Intel Xeon).", "Our DFT code, HSE06 single point with band energies (2 atoms, 6×6×6 k-mesh, bands at 2 k-points): 8 s on 16 vCPUs (AMD EPYC).", "Our DFT code, r²SCAN single point with band energies (2 atoms, 432 k-points, bands at 4 k-points): 2 s on 4 vCPUs (AMD EPYC 9R45).", "Our DFT code, r²SCAN DFPT Γ-point phonons, permittivity and Born charges with their ground state (2 atoms, 7×7×7 k-mesh, 12×12×12 k-mesh for the density and further k-points of its own for the field's response): 9 s on 4 vCPUs (Intel Xeon 6975P-C).", "pydefect, finite-size charge corrections, 29 runs: 2 to 3 s each on 4 vCPUs, summing to 59 s.", "Its runs, timed or not, include those on the perfect crystal, and the semilocal search for the defect's structures."]}}